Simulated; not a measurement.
{"formula": "KAuSe", "space_group": "Cmcm", "property": "spin–orbit splittings at the band edges", "method": {"name": "r²SCAN with spin–orbit coupling", "program": "dft", "known_error": "In our tests on 11 semiconductors with no atom heavier than tellurium, r²SCAN's split-off energies were typically 5% under the measured ones (in Carrier and Wei, arXiv:cond-mat/0403409), while its gaps are usually too narrow, and its spin splittings have had only one test against measurement (Sakano et al., arXiv:1205.3005)."}, "notes": ["The bands, and so the gap, were made self-consistent with spin–orbit coupling, with no atom moved.", "The crystal has an inversion, which with time reversal keeps every level twofold, so no band's spins are split.", "Coordinates of k are in the reciprocal axes of the conventional cell.", "The remaining notes are on the crystal's structure and ground state.", "The gap in r²SCAN+rVV10 is typically 20 to 30% too narrow, by our tests.", "With spin–orbit coupling a gap in r²SCAN+rVV10 is usually too narrow, so it needn't be nearer the real one than the gap without."], "values": {"r²SCAN_gap_without_the_coupling_eV": 2.23, "r²SCAN_gap_with_the_coupling_eV": 2.11, "valence_top_at": "zone-boundary point k = (0, 1, 0)", "conduction_bottom_at": "near k = (0, 0.13, 0)", "valence_spin_splitting_meV": 0, "valence_spin_splitting_coefficient_α_eV_Å": 0, "conduction_spin_splitting_meV": 0, "conduction_spin_splitting_coefficient_α_eV_Å": 0}, "structure": {"cell": {"a": 6.413, "b": 8.099, "c": 6.593}, "sites": [["K", "4c", 0, 0.3641, 0.25], ["Au", "4a", 0, 0, 0], ["Se", "4c", 0, 0.7785, 0.25]], "relaxed_in": "r²SCAN+rVV10", "starting_structure": "a measured one from the Crystallography Open Database"}, "ground_state": {"method": "r²SCAN+rVV10", "program": "dft", "energy_above_hull_meV_per_atom": 0, "magnetic_order": "none"}, "notes_on_the_results": {"notes": ["Without the coupling, neither edge is a threefold level that lies clear of the other bands, so no split-off energy is given."]}, "run_times": {"this_property": ["r²SCAN single point, 2 runs (6 atoms): 7 s (60 k-points) and 9 s (216 k-points) on 4 vCPUs (AMD EPYC).", "r²SCAN single point with band energies, 3 runs (6 atoms, 60 k-points): from 7 s (bands at 16 k-points) to 11 s (bands at 76 k-points) on 4 vCPUs (AMD EPYC), summing to 26 s.", "r²SCAN+SOC single point with band energies (6 atoms, 60 k-points, with a search for the band edges over many further k-points): 12 s on 16 vCPUs (AMD EPYC).", "Together these used 6.0 vCPU-minutes."]}}